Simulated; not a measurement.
{"formula": "KCoPO4·H2O", "space_group": "Pc", "property": "electric field gradients and quadrupole couplings", "method": {"name": "r²SCAN+U (U = 2.3 eV on Co)", "program": "dft", "known_error": "In our tests on 74 crystals, none a known magnet or with a U, 83 quadrupole couplings lay typically 10% from the measured ones, but small ones can be far off, and in four salts with nearly degenerate d orbitals Fe's Mössbauer splittings were mostly 1.6 to 3 times too large."}, "notes": ["The gradients are for atoms at rest. Vzz is the tensor's principal value of largest size. A coupling is the size of eQVzz/h, for the isotope's tabulated quadrupole moment Q (Stone, IAEA, INDC(NDS)-0833, 2021). A site's number counts its element's sites in the structure's order.", "The gradients are those of the magnetic state, whose order, uneven filling of the orbitals or slight distortion can give a site a gradient or an asymmetry that the structure's symmetry forbids. Where it makes a site's atoms differ, the largest is given. An NQR line leaves out the hyperfine field of that order, which would split it.", "Our tests had no ²H. Where water or a CH₃, NH₃ or NH₄ group turns, a measured coupling is an average, and can be far smaller.", "The remaining notes are on the crystal's structure and ground state.", "In our tests on oxides, the gap in r²SCAN with a U missed measured ones by 0.5 eV on average, and was about as often too wide as too narrow.", "r²SCAN+U can choose the wrong magnetic order, or give one to a crystal that really has none."], "caution": "Some of these results are doubtful; see the notes after them.", "structure": {"cell": {"a": 4.786, "b": 8.251, "c": 7.184, "beta": 128.95}, "sites": [["K", "2a", 0, 0.0443, 0], ["Co", "2a", 0.1202, 0.4853, 0.9952], ["H", "2a", 0.476, 0.3097, 0.8903], ["H", "2a", 0.6522, 0.2933, 0.1632], ["P", "2a", 0.5607, 0.2859, 0.5001], ["O", "2a", 0.215, 0.377, 0.2862], ["O", "2a", 0.4248, 0.2868, 1], ["O", "2a", 0.4915, 0.1062, 0.4958], ["O", "2a", 0.6452, 0.3695, 0.7266], ["O", "2a", 0.8676, 0.3127, 0.4892]], "relaxed_in": "r²SCAN+U (U = 2.3 eV on Co)", "starting_structure": "a calculated one from the Materials Project"}, "values": {"sites": {"K": {"Vzz_1e21_V_per_m2": -1.49, "asymmetry": 0.26, "isotope": "39K", "quadrupole_coupling_size_MHz": 2.18, "highest_NQR_line_MHz": 1.1}, "Co": {"Vzz_1e21_V_per_m2": 9.13, "asymmetry": 0.67, "Vzz_axis": "at 57° to its shortest bond (to O)", "isotope": "59Co", "quadrupole_coupling_size_MHz": 92.8, "highest_NQR_line_MHz": 18.9}, "H1": {"Vzz_1e21_V_per_m2": 3.47, "asymmetry": 0.09, "isotope": "2H", "quadrupole_coupling_size_MHz": 0.24, "highest_NQR_line_MHz": 0.185}, "H2": {"Vzz_1e21_V_per_m2": 3.52, "asymmetry": 0.08, "isotope": "2H", "quadrupole_coupling_size_MHz": 0.243, "highest_NQR_line_MHz": 0.187}, "P": {"Vzz_1e21_V_per_m2": -2.71, "asymmetry": 0.56}, "O1": {"Vzz_1e21_V_per_m2": 8.41, "asymmetry": 0.56, "isotope": "17O", "quadrupole_coupling_size_MHz": 5.2, "highest_NQR_line_MHz": 1.48}, "O2": {"Vzz_1e21_V_per_m2": -12.1, "asymmetry": 0.89, "isotope": "17O", "quadrupole_coupling_size_MHz": 7.51, "highest_NQR_line_MHz": 2.02}, "O3": {"Vzz_1e21_V_per_m2": 7.79, "asymmetry": 0.19, "isotope": "17O", "quadrupole_coupling_size_MHz": 4.82, "highest_NQR_line_MHz": 1.44}, "O4": {"Vzz_1e21_V_per_m2": 8.19, "asymmetry": 0.48, "isotope": "17O", "quadrupole_coupling_size_MHz": 5.07, "highest_NQR_line_MHz": 1.46}, "O5": {"Vzz_1e21_V_per_m2": 8.83, "asymmetry": 0.22, "isotope": "17O", "quadrupole_coupling_size_MHz": 5.47, "highest_NQR_line_MHz": 1.62}}}, "ground_state": {"method": "r²SCAN+U", "program": "dft", "energy_above_hull_meV_per_atom": 1, "magnetic_order": "antiferromagnetic"}, "notes_on_the_results": {"notes": ["By Löwdin's projections, Co's d orbitals hold 7.21 electrons, and dxy + dx²−y² − (dxz + dyz)/2 − dz² is +0.32, with z along the axis of Vzz. These counts move charge from anions to cations, so they compare only between sites with like neighbours, and to about 0.03 electron. A positive imbalance makes Vzz more positive, but uneven p orbitals, which aren't counted, often outweigh it.", "Where the asymmetry is near 1, Vzz's sign and axis say little.", "The remaining notes are on the crystal's structure and ground state.", "The crystal's relaxation began in space group Pm with 20 atoms in the primitive cell, and didn't keep that symmetry.", "The electrons with a U may settle in several states, and this is the lowest that a search found in this cell."]}, "run_times": {"this_property": ["r²SCAN+U single point with electric field gradients (40 atoms, 96 k-points, spin-polarised): 3.0 min on 16 vCPUs (AMD EPYC).", "r²SCAN+U single point (40 atoms, 96 k-points, spin-polarised): 3.5 min on 16 vCPUs (AMD EPYC).", "Together these used 1.7 vCPU-hours."]}}